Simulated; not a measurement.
{"formula": "FeCu3Al6", "space_group": "P3m1", "property": "magnetic ground state among collinear orders", "method": {"name": "r²SCAN", "program": "dft", "known_error": "On metals of V to Ni other than oxides and halides in our tests, it told rightly whether a magnet has a net moment or is an antiferromagnet in 82 of 96, made strong magnets' net moments 14% too large on average, and gave moments to 13 of 22 that have no magnetic order. Its competing phases and elements may have used any of our builds. Put on one zero, their energies agreed within 0.13 meV per atom in nine of ten, but about one magnetic run in fifty ended in another state."}, "notes": ["The moments are spins alone, and a site's is that within a sphere whose radius is about 0.4 of its atom's shortest bond.", "r²SCAN puts the magnetic metals Cr, Fe and Co too low in energy beside many of their compounds, so one that has been made can seem unstable, most of all where that element is among its competing phases.", "Plain r²SCAN's moments in the antiferromagnetic metals that we tested were about right where the measured ones are large, but 1 to 2 μB too high where those are about 2 μB or less. Plain r²SCAN also gives moments, small or large, to many metals that have no magnetic order."], "values": {"magnetic_order": "antiferromagnetic", "kind_of_order_is_decided_in_this_method": true, "net_moment_μB_per_formula_unit": 0.0, "site_moments_μB": {"Fe": [1.16, -1.16]}}, "structure": {"cell": {"a": 4.082, "c": 9.948}, "sites": [["Fe", "1a", 0, 0, 0], ["Cu", "1a", 0, 0, 0.4963], ["Cu", "1b", "1/3", "2/3", 0.1493], ["Cu", "1b", "1/3", "2/3", 0.6449], ["Al", "1a", 0, 0, 0.2431], ["Al", "1a", 0, 0, 0.7578], ["Al", "1b", "1/3", "2/3", 0.3942], ["Al", "1b", "1/3", "2/3", 0.9002], ["Al", "1c", "2/3", "1/3", 0.0474], ["Al", "1c", "2/3", "1/3", 0.5745]], "relaxed_in": "r²SCAN", "starting_structure": "a calculated one, made by putting other elements into a structure from the Materials Project or the Crystallography Open Database and relaxing it with the learned potential PET-OMat"}, "ground_state": {"method": "r²SCAN", "program": "dft", "energy_above_hull_meV_per_atom": 19}, "notes_on_the_results": {"notes": ["Spins are opposed in 2/3 of the Fe–Fe pairs at 4.08 Å. The spins form alternating (100) layers, 3.5 Å apart.", "This is the lowest state found from five collinear starts. With the two compared states relaxed and with the full k-points, this state lies 23 meV per Fe below parallel spins."]}}